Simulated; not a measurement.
{"series": "A metal's adatom takes a ligand from the terrace and desorbs (the metal and its face: Re on Re(0001); the atoms of that element that it already has: 1; its other ligands, which are O atoms: 0; the atoms of that element on the cell's terrace: 4)", "what_changes": "the element that it takes", "about": "These values are gathered from the members' own records, and the series may have further members that aren't given here. A pair of members is compared in the methods that have both. The methods disagree on it if two put it in opposite orders, each by more than any stated margin, and it's otherwise too close to tell if one is within that margin. Signs are counted likewise. A percentage is null where the mean size is within the margin. Agreement between methods doesn't show that they're right.", "quantities": [{"quantity": "the barrier to the ligand's uptake, from the lowest earlier minimum, in eV", "methods_and_checks": ["Plane-wave PAW DFT on slabs in the DFT code, with no zero-point terms. A learned potential proposed the structures, r²SCAN+rVV10 converged them, and any other method is a single point on those. This sort of step hasn't been checked against measurements. In a related check of 14 measured bonds of H, O, Cl and I atoms to metals, r²SCAN+rVV10 overbound by a mean 12% (28% in the four with a halogen), where RPBE erred by 5%. RPBE has no dispersion term, so can put a state that dispersion binds, as it does a large adsorbed molecule, far too high. The methods' agreement is therefore also counted without it. Each member's path starts from just one arrangement. So a difference of several tenths of an eV, or as much as a barrier itself, may only reflect the side from which the ligand comes, or a missed path."], "members": [{"member": "O", "note": "Its own record lists a doubt. Its path ends 0.45 eV above the lowest adsorbed product found.", "r²SCAN+rVV10": 0.68, "rev-vdW-DF2": 0.57, "RPBE": 0.6}, {"member": "F", "note": "Its own record lists a doubt. It counts from a form of the surface 0.33 eV below the prepared one.", "r²SCAN+rVV10": 0.84, "rev-vdW-DF2": 0.7, "RPBE": 0.62}, {"member": "Cl", "note": "Its own record lists a doubt. The barrier counts from before a move of 2.4 Å to the path's start, whose own saddle wasn't located. ", "r²SCAN+rVV10": 0.66, "rev-vdW-DF2": 0.59, "RPBE": 0.57}, {"member": "Br", "note": "Its own record lists a doubt. The barrier counts from before a move of 2.6 Å to the path's start, whose own saddle wasn't located. Its path ends 0.50 eV above the lowest adsorbed product found. ", "r²SCAN+rVV10": 0.46, "rev-vdW-DF2": 0.4, "RPBE": 0.39}], "agreement": {"margin": 0.03, "all methods but RPBE": {"on_each_member's_sign": {"agree": 4, "disagree": 0}, "on_each_pair's_order": {"agree": 5, "disagree": 0, "too_close_to_tell": 1}}, "all methods": {"on_each_member's_sign": {"agree": 4, "disagree": 0}, "on_each_pair's_order": {"agree": 4, "disagree": 0, "too_close_to_tell": 2}}, "rev-vdW-DF2 against r²SCAN+rVV10": {"on_each_member's_sign": {"agree": 4, "disagree": 0}, "on_each_pair's_order": {"agree": 5, "disagree": 0, "too_close_to_tell": 1}, "mean_difference": -0.095, "mean_absolute_difference_as_percent_of_the_mean_size": 14.4, "mean_absolute_difference_in_changes_between_members_as_percent_of_their_mean_size": 24.1}, "RPBE against r²SCAN+rVV10": {"on_each_member's_sign": {"agree": 4, "disagree": 0}, "on_each_pair's_order": {"agree": 4, "disagree": 0, "too_close_to_tell": 2}, "mean_difference": -0.115, "mean_absolute_difference_as_percent_of_the_mean_size": 17.4, "mean_absolute_difference_in_changes_between_members_as_percent_of_their_mean_size": 39.7}}}, {"quantity": "the reaction energy of the ligand's uptake, to the lowest adsorbed product found, in eV", "methods_and_checks": ["Plane-wave PAW DFT on slabs in the DFT code, with no zero-point terms. A learned potential proposed the structures, r²SCAN+rVV10 converged them, and any other method is a single point on those. This sort of step hasn't been checked against measurements. In a related check of 14 measured bonds of H, O, Cl and I atoms to metals, r²SCAN+rVV10 overbound by a mean 12% (28% in the four with a halogen), where RPBE erred by 5%. RPBE has no dispersion term, so can put a state that dispersion binds, as it does a large adsorbed molecule, far too high. The methods' agreement is therefore also counted without it."], "members": [{"member": "O", "note": "Its own record lists a doubt.", "r²SCAN+rVV10": -0.21, "rev-vdW-DF2": -0.29, "RPBE": -0.24}, {"member": "F", "note": "Its own record lists a doubt. It counts from a form of the surface 0.33 eV below the prepared one.", "r²SCAN+rVV10": 0.05, "rev-vdW-DF2": -0.05, "RPBE": -0.17}, {"member": "Cl", "note": "Its own record lists a doubt.", "r²SCAN+rVV10": -0.02, "rev-vdW-DF2": -0.08, "RPBE": 0.03}, {"member": "Br", "note": "Its own record lists a doubt.", "r²SCAN+rVV10": -0.08, "rev-vdW-DF2": -0.09, "RPBE": 0.07}], "agreement": {"margin": 0.03, "all methods but RPBE": {"on_each_member's_sign": {"agree": 2, "disagree": 1, "too_close_to_tell": 1}, "on_each_pair's_order": {"agree": 4, "disagree": 0, "too_close_to_tell": 2}}, "all methods": {"on_each_member's_sign": {"agree": 1, "disagree": 2, "too_close_to_tell": 1}, "on_each_pair's_order": {"agree": 3, "disagree": 3}}, "rev-vdW-DF2 against r²SCAN+rVV10": {"on_each_member's_sign": {"agree": 2, "disagree": 1, "too_close_to_tell": 1}, "on_each_pair's_order": {"agree": 4, "disagree": 0, "too_close_to_tell": 2}, "mean_difference": -0.0625, "mean_absolute_difference_as_percent_of_the_mean_size": 69.4, "mean_absolute_difference_in_changes_between_members_as_percent_of_their_mean_size": 34.5}, "RPBE against r²SCAN+rVV10": {"on_each_member's_sign": {"agree": 1, "disagree": 2, "too_close_to_tell": 1}, "on_each_pair's_order": {"agree": 3, "disagree": 3}, "mean_difference": -0.0125, "mean_absolute_difference_as_percent_of_the_mean_size": 125.0, "mean_absolute_difference_in_changes_between_members_as_percent_of_their_mean_size": 141.7}}}, {"quantity": "the desorption energy of the lowest adsorbed product found, in eV", "methods_and_checks": ["Plane-wave PAW DFT on slabs in the DFT code, with no zero-point terms. A learned potential proposed the structures, r²SCAN+rVV10 converged them, and any other method is a single point on those. This sort of step hasn't been checked against measurements. In a related check of 14 measured bonds of H, O, Cl and I atoms to metals, r²SCAN+rVV10 overbound by a mean 12% (28% in the four with a halogen), where RPBE erred by 5%. RPBE has no dispersion term, so can put a state that dispersion binds, as it does a large adsorbed molecule, far too high. The methods' agreement is therefore also counted without it."], "members": [{"member": "O", "note": "Its own record lists a doubt.", "r²SCAN+rVV10": 6.04, "rev-vdW-DF2": 5.89, "RPBE": 4.55}, {"member": "F", "note": "Its own record lists a doubt.", "r²SCAN+rVV10": 5.62, "rev-vdW-DF2": 5.82, "RPBE": 4.6}, {"member": "Cl", "note": "Its own record lists a doubt.", "r²SCAN+rVV10": 5.91, "rev-vdW-DF2": 6.25, "RPBE": 4.49}, {"member": "Br", "note": "Its own record lists a doubt.", "r²SCAN+rVV10": 6.14, "rev-vdW-DF2": 6.45, "RPBE": 4.54}], "agreement": {"margin": 0.03, "all methods but RPBE": {"on_each_member's_sign": {"agree": 4, "disagree": 0}, "on_each_pair's_order": {"agree": 5, "disagree": 1}}, "all methods": {"on_each_member's_sign": {"agree": 4, "disagree": 0}, "on_each_pair's_order": {"agree": 1, "disagree": 4, "too_close_to_tell": 1}}, "rev-vdW-DF2 against r²SCAN+rVV10": {"on_each_member's_sign": {"agree": 4, "disagree": 0}, "on_each_pair's_order": {"agree": 5, "disagree": 1}, "mean_difference": 0.175, "mean_absolute_difference_as_percent_of_the_mean_size": 4.2, "mean_absolute_difference_in_changes_between_members_as_percent_of_their_mean_size": 93.5}, "RPBE against r²SCAN+rVV10": {"on_each_member's_sign": {"agree": 4, "disagree": 0}, "on_each_pair's_order": {"agree": 2, "disagree": 3, "too_close_to_tell": 1}, "mean_difference": -1.38, "mean_absolute_difference_as_percent_of_the_mean_size": 23.3, "mean_absolute_difference_in_changes_between_members_as_percent_of_their_mean_size": 107.1}}}, {"quantity": "the reaction energy, to the product in the gas, in eV", "methods_and_checks": ["Plane-wave PAW DFT on slabs in the DFT code, with no zero-point terms. A learned potential proposed the structures, r²SCAN+rVV10 converged them, and any other method is a single point on those. This sort of step hasn't been checked against measurements. In a related check of 14 measured bonds of H, O, Cl and I atoms to metals, r²SCAN+rVV10 overbound by a mean 12% (28% in the four with a halogen), where RPBE erred by 5%. RPBE has no dispersion term, so can put a state that dispersion binds, as it does a large adsorbed molecule, far too high. The methods' agreement is therefore also counted without it."], "members": [{"member": "O", "note": "Its own record lists a doubt.", "r²SCAN+rVV10": 5.82, "rev-vdW-DF2": 5.6, "RPBE": 4.31}, {"member": "F", "note": "Its own record lists a doubt. It counts from a form of the surface 0.33 eV below the prepared one.", "r²SCAN+rVV10": 5.67, "rev-vdW-DF2": 5.78, "RPBE": 4.44}, {"member": "Cl", "note": "Its own record lists a doubt.", "r²SCAN+rVV10": 5.89, "rev-vdW-DF2": 6.17, "RPBE": 4.53}, {"member": "Br", "note": "Its own record lists a doubt.", "r²SCAN+rVV10": 6.06, "rev-vdW-DF2": 6.36, "RPBE": 4.61}], "agreement": {"margin": 0.03, "all methods but RPBE": {"on_each_member's_sign": {"agree": 4, "disagree": 0}, "on_each_pair's_order": {"agree": 5, "disagree": 1}}, "all methods": {"on_each_member's_sign": {"agree": 4, "disagree": 0}, "on_each_pair's_order": {"agree": 5, "disagree": 1}}, "rev-vdW-DF2 against r²SCAN+rVV10": {"on_each_member's_sign": {"agree": 4, "disagree": 0}, "on_each_pair's_order": {"agree": 5, "disagree": 1}, "mean_difference": 0.118, "mean_absolute_difference_as_percent_of_the_mean_size": 3.9, "mean_absolute_difference_in_changes_between_members_as_percent_of_their_mean_size": 139.5}, "RPBE against r²SCAN+rVV10": {"on_each_member's_sign": {"agree": 4, "disagree": 0}, "on_each_pair's_order": {"agree": 5, "disagree": 1}, "mean_difference": -1.39, "mean_absolute_difference_as_percent_of_the_mean_size": 23.7, "mean_absolute_difference_in_changes_between_members_as_percent_of_their_mean_size": 75.0}}}]}